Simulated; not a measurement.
{"formula": "Lu6WO12", "space_group": "R-3", "property": "electric field gradients and quadrupole couplings", "method": {"name": "r²SCAN", "program": "dft", "known_error": "In our tests on 74 crystals, 83 quadrupole couplings of various elements lay typically 10% from the measured ones, and within 25% four times in five, though small ones can be far off."}, "notes": ["The gradients are for atoms at rest. Vzz is the tensor's principal value of largest size. A coupling is the size of eQVzz/h, for the isotope's tabulated quadrupole moment Q (Stone, IAEA, INDC(NDS)-0833, 2021). A site's number counts its element's sites in the structure's order.", "Spin–orbit coupling is left out, which can move the gradients at and beside Lu and W. In our tests it moved some heavy elements' by next to nothing, and Bi's in Bi₂Se₃ by over half.", "We haven't compared a gradient at W with measurement, so the known error doesn't cover it.", "The remaining notes are on the crystal's structure and ground state.", "In a wide-gap oxide of Ti, V, Nb, Ta, Mo or W, the gap in r²SCAN is typically 0 to 15% below the measured edge of absorption, by our tests.", "With spin–orbit coupling a gap in r²SCAN is usually too narrow, so it needn't be nearer the real one than the gap without."], "caution": "Some of these results are doubtful; see the notes after them.", "structure": {"cell": {"a": 9.601, "c": 9.118}, "sites": [["Lu", "18f", 0.0395, 0.2535, 0.6422], ["W", "3a", 0, 0, 0], ["O", "18f", 0.0301, 0.2209, 0.3981], ["O", "18f", 0.0338, 0.1836, 0.8852]], "relaxed_in": "r²SCAN", "starting_structure": "a calculated one from the Alexandria database"}, "values": {"sites": {"Lu": {"Vzz_1e21_V_per_m2": -30.0, "asymmetry": 0.36, "isotope": "175Lu", "quadrupole_coupling_size_MHz": 2531, "highest_NQR_line_MHz": 535}, "W": {"Vzz_1e21_V_per_m2": 15.0, "asymmetry": 0.0}, "O1": {"Vzz_1e21_V_per_m2": 2.37, "asymmetry": 0.91, "Vzz_axis": "at 87° to its shortest bond (to Lu)", "isotope": "17O", "quadrupole_coupling_size_MHz": 1.47, "highest_NQR_line_MHz": 0.394}, "O2": {"Vzz_1e21_V_per_m2": -1.01, "asymmetry": 0.94, "Vzz_axis": "at 75° to its shortest bond (to W)", "isotope": "17O", "quadrupole_coupling_size_MHz": 0.627, "highest_NQR_line_MHz": 0.168}}}, "ground_state": {"method": "r²SCAN", "program": "dft", "energy_above_hull_meV_per_atom": 0, "magnetic_order": "none"}, "notes_on_the_results": {"notes": ["By Löwdin's projections, O1's p orbital along the axis of Vzz holds 1.65 electrons, and the two across it 1.68 each on average; O2's p orbital along the axis of Vzz holds 1.67 electrons, and the two across it 1.65 each on average. These counts move charge from anions to cations, so they compare only between sites with like neighbours, and to about 0.03 electron. In our tests an imbalance of under 0.2 electron followed the gradient poorly.", "Where the asymmetry is near 1, Vzz's sign and axis say little."]}, "run_times": {"this_property": ["r²SCAN single point with electric field gradients (19 atoms, 160 k-points): 21 s on 4 vCPUs (AMD EPYC).", "r²SCAN single point (19 atoms, 160 k-points): 30 s on 4 vCPUs (AMD EPYC).", "Together these used 3.4 vCPU-minutes."]}}